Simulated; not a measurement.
{"formula": "BaLa2O4", "space_group": "Pnma", "property": "point defect", "of": {"defect": "La on Ba's site"}, "method": {"name": "HSE06 supercell at one k-point, with the atoms held where r²SCAN left them after a search in PBEsol, and corrected for its size", "program": "VASP 6.6.1, with our DFT code for the band gap and the permittivities, and pydefect 0.10.1 for the correction", "known_error": "This sort of defect wasn't checked systematically, but donors' levels deeper than 0.1 eV were 0.3 eV from measured ones on average, and anion vacancies' 0.5 eV."}, "notes": ["Charges from +1 to −1 were calculated, in a supercell of 84 atoms whose images lie 10.7 Å apart. There, at one mean-value k-point, away from Γ, VASP relaxed eight defect structures with PBEsol, and then, with r²SCAN, the best at each charge that the defect held. A relaxation stops, often at its first step in the second functional, once it is predicted to gain under 4 meV more in the first or 8 meV in the second, and that gain is counted. One that runs out of steps may have up to 50 meV left. The size correction (after Kumagai and Oba) uses a static permittivity of 24 to 32 by axis.", "Only the nearest neighbours are listed, so longer bonds may be left out.", "The remaining notes are on the crystal's structure and ground state.", "The gap in r²SCAN is typically 20 to 30% too narrow, by our tests."], "caution": "Some of these results are doubtful; see the notes after them.", "structure": {"cell": {"a": 10.715, "b": 3.703, "c": 12.652}, "sites": [["Ba", "4c", 0.2508, 0.25, 0.1456], ["La", "4c", 0.0733, 0.25, 0.8851], ["La", "4c", 0.0844, 0.25, 0.3886], ["O", "4c", 0.0684, 0.25, 0.5778], ["O", "4c", 0.2852, 0.25, 0.8219], ["O", "4c", 0.3726, 0.25, 0.5164], ["O", "4c", 0.4915, 0.25, 0.2837]], "relaxed_in": "r²SCAN", "starting_structure": "a calculated one from the Materials Project"}, "values": {"host_band_gap_eV": 4.55, "stable_charges": [1, 0], "further_charges_may_be_stable": true, "transition_levels": [{"charges": "+1/0", "above_valence_band_eV": null, "below_conduction_band_eV": null}]}, "ground_state": {"method": "r²SCAN", "program": "our DFT code", "energy_above_hull_meV_per_atom": 0, "magnetic_order": "none"}, "notes_on_the_results": {"notes": ["VASP then ran HSE06 on two of the defect's structures and on the perfect cell, with the atoms held. Those are the states that were stable in r²SCAN or might become so, and the hybrid hasn't tested any other charge. The valence-band top is the perfect cell's highest level, moved by r²SCAN's step from its k-point to the true top, and the gap of 4.5 eV is HSE06's by our DFT code.", "As the Fermi level rises through the gap, the defect's charge goes from +1 to 0. (+1/0) isn't settled: at a charge of 0, the search for a trapped electron found only one that has at most a quarter of its orbital on any one atom, and whose depth this method can't give. It isn't known whether the defect can turn negative.", "Counting from the valence-band top, the study from r²SCAN's energies, in the same gap, has (+1/0) not settled.", "At a charge of +1, it has 7 O at 2.42 to 2.86 Å, where Ba had 8 O at 2.80 to 3.12 Å (of which 1 O is now 3.43 Å away).", "In HSE06 some of the charge is in a band at a charge of 0, so that state is left out.", "Where La has a partly filled d or f shell, its levels are less sure, since its structures and spins are r²SCAN's, and a hybrid too can misplace such a shell. Much of the conduction-band bottom lies on La, whose 4f levels r²SCAN misplaces, so the defect's levels are less sure than usual. At a charge of −1 the extra electrons spread widely from each of the search's usual starting structures that settled in PBEsol, whose conduction band lies too low. So four distorted starting structures were relaxed again at a k-point where that band lies 0.54 eV higher. None gave a settled structure with those electrons localised in the gap. A DX centre isn't ruled out.", "These further numbers aren't settled. A state at a charge of 0 isn't counted, since some of the charge is in a band. If it is counted, then by HSE06's own states, at +1 and 0, (+1/0) lies 0.04 eV inside the conduction band. The energy of an electron in a wide orbital depends on the cell. At its one k-point, the perfect crystal's lowest empty level lies 0.21 eV above the conduction-band bottom, and the electron gains up to 0.09 eV by exchange with itself.", "HSE06 often makes so wide a gap too narrow, by a few tenths of an eV or, in the widest, by over 2 eV, so levels may lie further from one edge or both than is given, and one just inside the true gap may be missed.", "The remaining notes are on the crystal's structure and ground state.", "Learned potentials relaxed some other structures of this formula and put them higher, and DFT didn't calculate them, so one may still be lower."]}, "run_times": {"this_property": ["Our DFT code, r²SCAN single point (28 atoms, 20 k-points): 31 s on 4 vCPUs (AMD EPYC).", "Our DFT code, HSE06 single point with band energies (28 atoms, 12 k-points, bands at 2 k-points): 4.3 min on 16 vCPUs (AMD EPYC).", "Our DFT code, r²SCAN single point with band energies (28 atoms, 48 k-points, bands at 4 k-points): 13 s on 16 vCPUs (AMD EPYC).", "Our DFT code, r²SCAN DFPT Γ-point phonons, permittivity and Born charges with their ground state (28 atoms, 20 k-points, further k-points of its own for the field's response): 88 s on 16 vCPUs (AMD EPYC).", "pydefect, finite-size charge corrections, 14 runs: 2 to 4 s each on 4 vCPUs, summing to 35 s.", "Its runs, timed or not, include those on the perfect crystal, and the semilocal search for the defect's structures."]}}